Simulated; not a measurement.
{"formula": "BaBPO5", "space_group": "P3_221", "property": "point defect", "of": {"defect": "Ge on B's site"}, "method": {"name": "r²SCAN supercell at one k-point, searched from several starting structures in PBEsol, relaxed in VASP, given its energies by single points in our DFT code, corrected for its size, and set against HSE06's band edges", "program": "VASP 6.6.1 for the supercells' structures, with our DFT code for their energies, our DFT code for the band edges and the permittivity, and pydefect 0.10.1 for the correction", "known_error": "Twenty donors' levels were 0.15 eV from measured ones on average, but the seven deeper than 0.1 eV were 0.4 off and the worst 1.4; formation energies were 0.5 eV off for Schottky and Frenkel pairs, nearly all in halides, and a like calculation of neutral oxygen vacancies was 0.8 eV off. All those tests but the oxygen vacancies' had VASP's energies for the supercells, and not our DFT code's. The cells weren't relaxed again in our DFT code, which would usually change the energies only slightly. A capture's relaxation and emission peak are more sensitive to that."}, "notes": ["The remaining notes are on the crystal's structure and ground state.", "The gap in r²SCAN is typically 20 to 30% too narrow, by our tests."], "caution": "Some of these results are doubtful; see the notes after them.", "values": {"host_band_gap_eV": 7.53, "stable_charges": [1, -1], "further_charges_may_be_stable": true, "transition_levels": [{"charges": "+1/-1", "above_valence_band_eV": 3.7, "below_conduction_band_eV": 3.83}], "formation_energy_with_fermi_level_at_valence_band_top_eV": {"+1": -1.8, "0": 2.18, "-1": 5.6}, "formation_energy_with_fermi_level_in_mid_gap_eV": 1.84, "growth_for_these_energies": {"favours_the_defect": "most", "chemical_potentials_from_elements_at_0_K_eV": {"Ge": 0.0, "B": -2.56}, "in_equilibrium_with": ["elemental Ge", "solid GeO₂ from the Materials Project", "solid Ba₂P₂O₇ from the Materials Project"]}, "capture_of_a_carrier": {"charge_before": 0, "captures": "hole", "zero_phonon_line_eV": 3.98, "relaxation_energy_eV": 2.59, "mean_phonon_energy_meV": 50, "huang_rhys_factor": 52.1, "classical_barrier_to_nonradiative_capture_eV": 0.19, "emission_peak_if_radiative_eV": 1.39, "emission_width_at_300_K_eV": 0.98}}, "structure": {"cell": {"a": 7.136, "c": 6.996}, "sites": [["Ba", "3a", 0.3939, 0, "2/3"], ["B", "3a", 0.9069, 0, "2/3"], ["P", "3b", 0.3891, 0, "1/6"], ["O", "3b", 0.9596, 0, "1/6"], ["O", "6c", 0.1391, 0.3216, 0.9633], ["O", "6c", 0.1433, 0.5702, 0.7006]], "relaxed_in": "r²SCAN", "starting_structure": "a measured one from the Crystallography Open Database"}, "ground_state": {"method": "r²SCAN", "program": "our DFT code", "energy_above_hull_meV_per_atom": 0, "magnetic_order": "none"}, "notes_on_the_results": {"notes": ["Charges from +1 to −3 were calculated, in a supercell of 72 atoms whose images lie 10.0 Å apart. There, at one mean-value k-point, away from Γ, VASP relaxed 21 defect structures with PBEsol, and then, with r²SCAN, the best at each charge that the defect held. A relaxation stops, often at its first step in the second functional, once it is predicted to gain under 4 meV more in the first or 8 meV in the second, and that gain is counted. One that runs out of steps may have up to 50 meV left. The size correction (after Kumagai and Oba) uses a static permittivity of 7.8.", "Aligned by the mean electrostatic potential, HSE06's valence-band top lies 0.85 eV below r²SCAN's, and its conduction-band bottom 0.31 eV above r²SCAN's, whose gap is 6.37 eV with the supercell's settings. Unless it is said below, a deep level stays put while those edges move, so its depth changes by that edge's shift.", "The formation energies and levels are from single points in our DFT code with r²SCAN, at the same k-point, on the structures that VASP relaxed: the perfect cell's and the defect's at charges of +1, 0, −1, −2 and −3. The elements' energies are our DFT code's too, as the chemical potentials are. The structures, the spins, the orbitals that decide which states count and the relaxation that follows a capture are VASP's. So are r²SCAN's own gap and band edges above, and the energy by which the perfect crystal traps a carrier, which therefore compares only roughly with the energies here.", "The level (+1/−1) takes more than one electron at once (negative U), and there the charge 0 lies 0.28 eV higher.", "At a charge of +1, it has 4 O at 1.73 to 1.77 Å, where B had 4 O at 1.44 to 1.52 Å. At a charge of −1, it has 3 O at 1.86 to 2.00 Å, where B had 4 O at 1.44 to 1.52 Å (of which 1 O is now 2.39 Å away), and lies 0.6 Å off the site, and 2 O atoms have moved 0.9 to 1.1 Å off their sites. At a charge of −3, it has 2 O at 1.83 to 1.93 Å, where B had 4 O at 1.44 to 1.52 Å (of which 2 O are now 2.68 Å away), and lies 0.8 Å off the site, and 2 O atoms have moved 1.5 to 1.9 Å off their sites.", "At a charge of 0 the defect can capture a hole from the valence-band top, which frees 3.98 eV. The atoms then move, by 6.6 amu^½ Å in mass-weighted distance, and give 2.59 eV to phonons, so the emission peaks at 1.39 eV. Of that relaxation, 0.41 eV is the correction for the cell's size, mostly for the ions' polarisation beyond it. The motion and its forces are only those within the cell. By the forces that set off that motion, the phonons' mean energy is 50 meV, and so the Huang–Rhys factor is 52. That makes the band 0.85 eV wide at half its height in the cold, and 0.98 eV at 300 K. The two states' parabolas cross 0.19 eV up, which is the classical barrier to capture without light. Any error in HSE06's gap passes into these energies. This capture is at the level (+1/0), 3.98 eV above the valence-band top and 3.55 eV below the conduction-band bottom. That isn't among the levels above, since the state at a charge of 0 misses being stable by 0.28 eV where it comes nearest. In that state, with one unpaired electron and 83% of the atoms' spin on one Ge and two O, it has 4 O at 1.80 to 1.98 Å, where B had 4 O at 1.44 to 1.52 Å, and lies 0.4 Å off the site, and 3 O atoms have moved 0.6 to 0.8 Å away from the defect's site. Stiff modes rule the phonons' mean energy, so the Huang–Rhys factor is a lower bound. The hole is taken from its band's edge, though by this method it first traps itself in this crystal, by 0.75 eV, which would lower the zero-phonon line by as much. In our tests in GaN, this method's emission peaks were 0.15 to 0.9 eV too low.", "At a charge of −3, but for the move of the conduction-band bottom to HSE06's, electrons are bound hardly more deeply than in the perfect crystal, if at all, and may lie on the host. So that charge isn't counted. Whether a charge more negative than −1 is stable isn't known, since that turns on an energy that this method can't give.", "These numbers aren't settled, and are only for information. With the Fermi level at the valence-band top, the formation energy came out at 12.11 eV at a charge of −2 and 18.10 eV at −3. Counted from the valence-band top, the runs put the level (−1/−3) at 6.25 eV.", "O₂ is taken as no richer than at 1000 K and 1 bar, and all else is at 0 K. With the Fermi level less than 1.80 eV above the valence-band top, or less than 1.93 eV below the conduction-band bottom, its energy is below zero, so it would form until it had pushed the Fermi level back. The supercell's shape and volume were held, and the strain around this Ge reaches its images, so the formation energies may be too high or too low.", "Only the nearest neighbours are listed, so longer bonds may be left out. HSE06 often makes so wide a gap too narrow, by a few tenths of an eV or, in the widest, by over 2 eV, so levels may lie further from one edge or both than is given, and one just inside the true gap may be missed. The edges' error also passes into the formation energies of charged states, and of those with a shallow or localised carrier."]}, "run_times": {"this_property": ["Our DFT code, r²SCAN single point (24 atoms, 48 k-points): 18 s on 4 vCPUs (Intel Xeon Platinum 8375C).", "Our DFT code, HSE06 single point (24 atoms, 18 k-points): 37 s on 16 vCPUs (AMD EPYC).", "Our DFT code, r²SCAN single point with band energies (24 atoms, 80 k-points, bands at 4 k-points): 21 s on 4 vCPUs (Intel Xeon 6975P-C).", "Our DFT code, r²SCAN DFPT Γ-point phonons, permittivity and Born charges with their ground state (24 atoms, 48 k-points, further k-points of its own for the field's response): 55 s on 16 vCPUs (AMD EPYC).", "pydefect, finite-size charge corrections, 24 runs: 2 to 4 s each on 4 vCPUs (AMD EPYC), summing to 64 s.", "Our DFT code, r²SCAN single point, 6 runs (72 atoms, 1 k-point): from 18 s to 37 s (spin-polarised, charged cell) on 4 vCPUs (Intel Xeon), summing to 2.4 min.", "Its runs, timed or not, include those on the perfect crystal, and any on an element, but not those behind its hull of competing phases."]}}